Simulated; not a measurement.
{"formula": "C19H13BrO3S", "space_group": "P-1", "property": "point defect", "of": {"defect": "S vacancy"}, "method": {"name": "r²SCAN+rVV10 supercell at one k-point, searched from several starting structures in PBEsol, corrected for its size, and set against HSE06's band edges", "program": "VASP 6.6.1, with our DFT code for the band edges and the permittivity, and pydefect 0.10.1 for the correction", "known_error": "Seven anion vacancies' levels were 0.6 eV from measured ones on average; formation energies were 0.5 eV off for Schottky and Frenkel pairs, nearly all in halides, and a like calculation of neutral oxygen vacancies was 0.8 eV off."}, "notes": ["Charges from +2 to −2 were calculated, in a supercell of 148 atoms whose images lie 11.6 Å apart. There, at one mean-value k-point, away from Γ, VASP relaxed 14 defect structures with PBEsol, and then, with r²SCAN+rVV10, the best at each charge that the defect held. A relaxation stops, often at its first step in the second functional, once it is predicted to gain under 4 meV more in the first or 8 meV in the second, and that gain is counted. One that runs out of steps may have up to 50 meV left. The size correction (after Kumagai and Oba) uses a static permittivity of 2.8 to 3.9 by axis.", "Only the nearest neighbours are listed, so longer bonds may be left out.", "The remaining notes are on the crystal's structure and ground state.", "In a crystal of molecules, the gap in r²SCAN+rVV10 was typically 35 to 45% narrower than by G₀W₀ in our tests."], "caution": "Some of these results are doubtful; see the notes after them.", "values": {"stable_charges": null, "transition_levels": null, "formation_energy_with_fermi_level_at_valence_band_top_eV": null, "formation_energy_with_fermi_level_in_mid_gap_eV": null}, "structure": {"cell": {"a": 6.767, "b": 10.85, "c": 11.089, "alpha": 109.08, "beta": 103.18, "gamma": 91.89}, "sites": [["C", "2i", 0.0184, 0.2287, 0.4026], ["C", "2i", 0.1022, 0.1244, 0.4335], ["C", "2i", 0.1275, 0.3526, 0.4481], ["C", "2i", 0.1948, 0.1844, 0.9051], ["C", "2i", 0.1905, 0.3677, 0.8227], ["C", "2i", 0.2157, 0.1342, 0.0056], ["C", "2i", 0.2141, 0.321, 0.9301], ["C", "2i", 0.2123, 0.4989, 0.8425], ["C", "2i", 0.2583, 0.221, 0.1365], ["C", "2i", 0.2572, 0.4096, 0.064], ["C", "2i", 0.2566, 0.5835, 0.973], ["C", "2i", 0.2795, 0.355, 0.1649], ["C", "2i", 0.2762, 0.5469, 0.0838], ["C", "2i", 0.3023, 0.1442, 0.5092], ["C", "2i", 0.3134, 0.6715, 0.1922], ["C", "2i", 0.3176, 0.7694, 0.1388], ["C", "2i", 0.3264, 0.3724, 0.5253], ["C", "2i", 0.3493, 0.9142, 0.1909], ["C", "2i", 0.4138, 0.2677, 0.554], ["H", "2i", 0.0165, 0.0281, 0.398], ["H", "2i", 0.062, 0.4322, 0.4211], ["H", "2i", 0.1632, 0.119, 0.8033], ["H", "2i", 0.1528, 0.2964, 0.7235], ["H", "2i", 0.1988, 0.0288, 0.9835], ["H", "2i", 0.1953, 0.5376, 0.7628], ["H", "2i", 0.2023, 0.9538, 0.1872], ["H", "2i", 0.2741, 0.1829, 0.2169], ["H", "2i", 0.3099, 0.4197, 0.2661], ["H", "2i", 0.37, 0.0618, 0.5292], ["H", "2i", 0.4128, 0.4686, 0.5603], ["H", "2i", 0.4265, 0.9481, 0.1293], ["H", "2i", 0.4397, 0.9528, 0.2924], ["O", "2i", 0.228, 0.602, 0.3802], ["O", "2i", 0.2526, 0.8382, 0.402], ["O", "2i", 0.2828, 0.7166, 0.0065], ["S", "2i", 0.3256, 0.7112, 0.3598], ["Br", "2i", 0.2482, 0.7976, 0.7089]], "relaxed_in": "r²SCAN+rVV10", "starting_structure": "a measured one from the Crystallography Open Database"}, "ground_state": {"method": "r²SCAN+rVV10", "program": "our DFT code", "energy_above_hull_meV_per_atom": 237, "magnetic_order": "none"}, "notes_on_the_results": {"notes": ["The band edges are HSE06's, by our DFT code, 3.5 eV apart. Aligned by the mean electrostatic potential, HSE06's valence-band top lies 0.29 eV below r²SCAN+rVV10's, and its conduction-band bottom 0.35 eV above r²SCAN+rVV10's, whose gap is 2.88 eV with the supercell's settings. Unless it is said below, a deep level stays put while those edges move, so its depth changes by that edge's shift.", "The defect's levels aren't settled, since at a charge of +2 a run didn't finish or didn't settle, and at a charge of −2 the whole cell rearranged. Started from the same rearrangement, the perfect supercell gains nothing that matters in PBEsol, so the rearrangement is the defect's own, and reaches too far for this cell.", "The study goes on without counting those runs of the defect, so none of the numbers below is settled. That leaves no calculated state at a charge of −2, though one there may be stable. It may lie far lower, so any formation energy below may be far too high, and any charge beyond those that were calculated is a guess. As the Fermi level rises through the gap, the defect's charge goes from +1 to 0, then −1. (+1/0) lies 0.16 eV above the valence-band top and 3.36 eV below the conduction-band bottom. (0/−1) lies 1.60 eV above the valence-band top and 1.92 eV below the conduction-band bottom. At a charge of +1 the hole has a wide orbital made of the band's own states, so that hole's energy is counted from the valence-band top, and moves with it from r²SCAN to HSE06.", "At a charge of 0, one O atom nearby moves 1.6 Å, into the empty site, and then has 1 C at 1.26 Å, while one other O atom moves 1.1 Å, and 4 atoms have between them formed 2 C–O bonds of 1.26 to 1.29 Å. At a charge of −1, with one unpaired electron and 63% of the atoms' spin on one C and one O, one O atom nearby moves 1.5 Å, into the empty site, and then has 1 C at 1.25 Å, while one other O atom moves 1.3 Å, and 4 atoms have between them formed 2 C–O bonds of 1.25 to 1.28 Å. At a charge of +1, with one unpaired electron and 63% of the atoms' spin on one O and three C, one O atom nearby moves 1.6 Å, into the empty site, and then has 1 C at 1.23 Å, while one other O atom moves 1.2 Å, and 4 atoms have between them formed 2 C–O bonds of 1.23 to 1.26 Å.", "Formation energy, not settled: 2.36 eV with the Fermi level in mid-gap (2.35 eV at the valence-band top and 0.60 eV at the conduction-band bottom), with a chemical potential, counted from the element at 0 K, of 0.00 eV for S, in equilibrium with elemental S, solid (H₃O)Br·2H₂O from the Materials Project and solid (H₃O)Br·3H₂O from the Materials Project. By these energies the crystal can't form from Br₂, H₂ and O₂ at 1000 K and 1 bar (−1.08 eV for Br, −0.71 eV for H and −1.10 eV for O), so, of the growths that its competing phases allow, the one that needs the least of those gases is taken, whether or not it is the best. These energies put the crystal 237 meV per atom above its competing phases of other formulas, so it is taken as level with them, which narrows the chemical potentials' range or fixes them.", "At a charge of 0 the defect can capture an electron from the conduction-band bottom, which frees 1.92 eV. Its luminescence isn't settled, since its levels aren't, so these numbers are only for information. The atoms then move, by 5.3 amu^½ Å in mass-weighted distance, and give 0.41 eV to phonons, so the emission peaks at 1.51 eV. Of that relaxation, 0.05 eV is the correction for the cell's size, mostly for the ions' polarisation beyond it. The motion and its forces are only those within the cell. By the forces that set off that motion, the phonons' mean energy is 72 meV, and so the Huang–Rhys factor is 5.7. That makes the band 0.41 eV wide at half its height in the cold, and 0.43 eV at 300 K. The two states' parabolas cross 1.4 eV up, which is the classical barrier to capture without light. Any error in HSE06's gap passes into these energies.", "At a charge of +2 and −2 at least one starting structure didn't settle, or rearranged the whole cell, and is left out.", "These further numbers aren't settled. A state at a charge of −2 isn't counted, since the whole cell rearranged. If it is counted, then by r²SCAN+rVV10's own states, at +2, +1, 0, −1 and −2, (−1/−2) lies 0.41 eV below the conduction-band bottom."]}, "run_times": {"this_property": ["Our DFT code, r²SCAN single point, 2 runs (74 atoms): 19 s (16 k-points) and 40 s (60 k-points) on 16 vCPUs (Intel Xeon).", "Our DFT code, r²SCAN single point with band energies, 3 runs (74 atoms): from 35 s (16 k-points, bands at 15 k-points) to 62 s (16 k-points, bands at 77 k-points) on 16 vCPUs (Intel Xeon), summing to 2.3 min.", "Our DFT code, HSE06 single point with band energies (74 atoms, 12 k-points, bands at 1 k-point): 4.8 min on 32 vCPUs (Intel Xeon).", "Our DFT code, r²SCAN DFPT Γ-point phonons, permittivity and Born charges with their ground state (74 atoms, 36 k-points, further k-points of its own for the field's response): 12 min on 16 vCPUs (Intel Xeon).", "pydefect, finite-size charge corrections, 19 runs: 2 to 3 s each on 4 vCPUs, summing to 46 s.", "Its runs, timed or not, include those on the perfect crystal, and any on an element, but not those behind its hull of competing phases."]}}